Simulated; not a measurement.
{"title": "Hf dissolved in TiAl₃", "series": ["Guests in TiAl₃, on the Al site", "Guests in TiAl₃, on the Ti site", "Hf in intermetallic compounds, on a host atom's site"], "method": "Plane-wave PAW DFT in our DFT code, in a neutral periodic cell of the ideal crystal, of fixed size, at 0 K, with no zero-point energy or spin–orbit coupling. The learned potential PET-MAD-S 1.6 proposed starting structures, and gives none of the values. r²SCAN relaxed them with quicker settings: a 2×2×2 k-mesh, a smearing of 0.2 eV, coarser grids, larger cores for a host's late metals, and plane waves that fade out around 390 eV. r²SCAN's energies are single points at those structures, on a 6×6×5 mesh (interpolated from a coarser one) with that cutoff at 390 eV and a search for lower electronic and magnetic states, and are extrapolated from a smearing of 0.1 eV to none. PBEsol, RPBE and optB86b-vdW gave single points on the coarse mesh, with spin only where r²SCAN has moments and with those structures stretched to each one's own lattice, and take r²SCAN's correction for the mesh.", "definitions": "A solution energy is that of putting one guest atom in the crystal, and is positive where that costs energy. The guest comes from hexagonal close-packed Hf. A removed host atom goes to a reservoir at either of two limits. Each is where the host meets that pure element (hexagonal close-packed Ti; face-centred cubic Al) or, if that comes first, where the other element's vacancies cost nothing. Each method has its own limits, which are named as in r²SCAN. These are outer bounds, which ignore antisites, the host's other compounds and any that the guest would form. A relaxation volume is by how much the defect would swell the crystal at a fixed shape (which the bulk modulus also assumes), from the cell's pressure. The strain energy is roughly what that swelling would take off the solution energy, and hasn't been taken off. A route's highest saddle includes the making of any vacancy, and so is its activation energy in equilibrium, along its easiest direction. Routes and sites that aren't listed aren't compared, and may be lower.", "known_errors": "These solution energies haven't been checked against measurements. In compounds, activation energies were on average 51% off the measured ones, and 9 of 10 were too high. That misses our mark for the values. In tests, a final mesh 1.6 times as dense moved 9 solution energies by 0.03 eV on average (0.9% of their size, and 0.06 eV at most). Cells of twice the size moved 15 solution energies by 0.05 eV on average (1.4% of their size, and 0.19 eV at most). VASP in our DFT code's place moved 9 solution energies by 0.01 eV on average (0.3% of their size, and 0.03 eV at most).", "doubts": ["Some of these results are doubtful; see the notes after them."], "host": {"name": "TiAl₃", "structure": "TiAl₃ type", "space_group": "I4/mmm (139)", "r²SCAN lattice constants, Å": [3.825, 3.825, 8.56], "r²SCAN bulk modulus, GPa": 115, "supercell": "108 sites, at least 11.48 Å from their images", "formation energy, eV per atom": {"r²SCAN": -0.44, "PBEsol": -0.4, "RPBE": -0.39, "optB86b-vdW": -0.4}, "r²SCAN mean Bader charges, e": {"Ti": 0.9, "Al": -0.3}, "r²SCAN chemical potentials, in eV from the pure elements'": {"Ti-rich": {"Ti": 0.0, "Al": -0.58}, "Al-rich": {"Ti": -1.74, "Al": 0.0}}}, "sites": {"on the Ti site": {"solution energy, eV": {"against pure Ti": {"r²SCAN": 0.14, "PBEsol": 0.12, "RPBE": 0.14, "optB86b-vdW": 0.13}, "Ti-rich": {"r²SCAN": 0.14, "PBEsol": 0.12, "RPBE": 0.14, "optB86b-vdW": 0.13}, "Al-rich": {"r²SCAN": -1.6, "PBEsol": -1.5, "RPBE": -1.42, "optB86b-vdW": -1.49}}, "agreement": "r²SCAN, PBEsol, RPBE and optB86b-vdW put its value against pure Ti from 0.12 to 0.14 eV, a spread of 14% of r²SCAN's value.", "in r²SCAN": {"guest's nearest atoms' distances, Å": {"Al": [2.76, 2.76, 2.76, 2.76, 2.9, 2.9, 2.9, 2.9, 2.9, 2.9, 2.9, 2.9]}, "guest's Bader charge, e": 0.65, "guest's Bader volume, Å³": 16.7, "guest's moment, μB": 0.0, "relaxation volume, Å³": 5.8, "those distances in the perfect crystal, Å": {"Al": [2.71, 2.71, 2.71, 2.71, 2.87, 2.87, 2.87, 2.87, 2.87, 2.87, 2.87, 2.87]}, "guest's distance from the site, Å": 0.0, "largest move of a host atom, Å": 0.05, "strain energy of the fixed cell, eV": 0.01, "atoms around the guest (x y z from it, Å)": "Al -1.95 -1.95 0.00; Al 1.95 -1.95 0.00; Al -1.95 1.95 0.00; Al 1.95 1.95 0.00; Al 0.00 -1.93 2.16; Al 1.93 0.00 2.16; Al 0.00 -1.93 -2.16; Al -1.93 0.00 2.16; Al -1.93 0.00 -2.16; Al 0.00 1.93 2.16; Al 0.00 1.93 -2.16; Al 1.93 0.00 -2.16"}}, "on the Al site": {"solution energy, eV": {"against pure Al": {"r²SCAN": 0.54, "PBEsol": 0.51, "RPBE": 0.52, "optB86b-vdW": 0.5}, "Ti-rich": {"r²SCAN": -0.04, "PBEsol": -0.03, "RPBE": 0.0, "optB86b-vdW": -0.04}, "Al-rich": {"r²SCAN": 0.54, "PBEsol": 0.51, "RPBE": 0.52, "optB86b-vdW": 0.5}}, "agreement": "r²SCAN, PBEsol, RPBE and optB86b-vdW put its value against pure Al from 0.50 to 0.54 eV, a spread of 7% of r²SCAN's value.", "in r²SCAN": {"guest's nearest atoms' distances, Å": {"Ti": [2.81, 2.81, 2.82, 2.82], "Al": [2.89, 2.89, 2.89, 2.89, 2.89, 2.9, 2.9, 2.9]}, "guest's Bader charge, e": 0.42, "guest's Bader volume, Å³": 18.0, "guest's moment, μB": 0.0, "relaxation volume, Å³": 7.8, "those distances in the perfect crystal, Å": {"Ti": [2.71, 2.71, 2.71, 2.71], "Al": [2.87, 2.87, 2.87, 2.87, 2.87, 2.87, 2.87, 2.87]}, "guest's distance from the site, Å": 0.0, "largest move of a host atom, Å": 0.11, "strain energy of the fixed cell, eV": 0.01, "atoms around the guest (x y z from it, Å)": "Ti -1.99 -1.99 0.00; Ti 1.99 1.99 0.00; Ti -1.99 1.99 0.00; Ti 1.99 -1.99 0.00; Al 0.00 -1.95 -2.14; Al 0.00 1.95 -2.14; Al -1.95 0.00 -2.14; Al 0.00 1.95 2.14; Al 1.95 0.00 -2.14; Al 0.00 -1.95 2.14; Al 1.95 0.00 2.14; Al -1.95 0.00 2.14", "each Wyckoff site's energy over the lowest, with the quicker settings, eV": [["2b", 0.0], ["4d", 0.76]]}}}, "compared": {"Ti-rich": {"lowest of these sites": {"r²SCAN": "Al site", "PBEsol": "Al site", "RPBE": "Al site", "optB86b-vdW": "Al site"}, "each route's highest saddle over the guest on its lowest site, eV": {"by Al vacancies": {"r²SCAN": 3.13, "PBEsol": 2.98, "RPBE": 2.73, "optB86b-vdW": 2.83}}}, "Al-rich": {"lowest of these sites": {"r²SCAN": "Ti site", "PBEsol": "Ti site", "RPBE": "Ti site", "optB86b-vdW": "Ti site"}, "each route's highest saddle over the guest on its lowest site, eV": {"by Al vacancies": {"r²SCAN": 5.86, "PBEsol": 5.53, "RPBE": 5.19, "optB86b-vdW": 5.35}}}}, "notes_on_the_results": {"doubts": ["The route by Al vacancies has doubts, which its own record lists."]}, "run_times": ["r²SCAN relaxation of the perfect supercell, in our DFT code (108 atoms): 36 s on 16 vCPUs (AMD EPYC).", "r²SCAN single points at the full cutoff, on the fine mesh with a search for lower electronic states, and on the coarse mesh, in our DFT code, 3 runs (108 atoms): 503 to 1,251 s each on 16 vCPUs (AMD EPYC, Intel Xeon).", "single points in PBEsol, RPBE, optB86b-vdW, in our DFT code, 3 runs (108 atoms): 72 to 95 s each on 8 vCPUs (AMD EPYC).", "relaxations of a reference crystal or molecule in each functional, in our DFT code, 8 runs (1 to 4 atoms): 5 to 43 s each on 8 vCPUs (AMD EPYC, Intel Xeon).", "a search for single sites' forms with the learned potential PET-MAD-S 1.6, which only proposes structures, 2 runs (108 atoms): 64 to 121 s each on 4 vCPUs (Intel Xeon).", "r²SCAN relaxations of one site, in our DFT code, 2 runs (108 atoms): 29 to 77 s each on 8 vCPUs (AMD EPYC)."]}